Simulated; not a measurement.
{"series": "Pt adatoms on faces of Pd", "what_changes": "the face", "about": "These values are gathered from the members' own records, and the series may have further members that aren't given here. A pair of members is compared in the methods that have both. The methods disagree on it if two put it in opposite orders, each by more than any stated margin, and it's otherwise too close to tell if one is within that margin. Signs are counted likewise. A percentage is null where the mean size is within the margin. Agreement between methods doesn't show that they're right.", "quantities": [{"quantity": "barrier for hopping, in the easiest direction, in eV", "methods_and_checks": ["Plane-wave PAW in the DFT code. Sites and paths were searched on a learned potential that was corrected to each member's first method, and were converged in every semilocal one, while any hybrid's values are single points. A barrier for hopping is the highest saddle on the lowest route that was found from the adatom's lowest site to a copy of it, less that site's energy. On flat faces, mostly of metals, r²SCAN+rVV10's barriers have a median error of 26% against 87 measurements, which misses our mark of 20%."], "members": [{"member": "Pd(100)", "note": "Its own record lists a doubt.", "PBEsol": 1.096, "r²SCAN+rVV10": 1.13, "RPBE": 0.919}, {"member": "Pd(111)", "note": "Its own record lists a doubt.", "PBEsol": 0.175, "r²SCAN+rVV10": 0.156, "RPBE": 0.136}], "agreement": {"margin": 0.02, "all methods": {"on_each_member's_sign": {"agree": 2, "disagree": 0}, "on_each_pair's_order": {"agree": 1, "disagree": 0}}, "r²SCAN+rVV10 against PBEsol": {"on_each_member's_sign": {"agree": 2, "disagree": 0}, "on_each_pair's_order": {"agree": 1, "disagree": 0}, "mean_difference": 0.0075, "mean_absolute_difference_as_percent_of_the_mean_size": 4.2, "mean_absolute_difference_in_changes_between_members_as_percent_of_their_mean_size": 5.8}, "RPBE against PBEsol": {"on_each_member's_sign": {"agree": 2, "disagree": 0}, "on_each_pair's_order": {"agree": 1, "disagree": 0}, "mean_difference": -0.108, "mean_absolute_difference_as_percent_of_the_mean_size": 17.0, "mean_absolute_difference_in_changes_between_members_as_percent_of_their_mean_size": 15.0}}}, {"quantity": "adsorption energy, in eV", "methods_and_checks": ["Plane-wave PAW in the DFT code. Sites and paths were searched on a learned potential that was corrected to each member's first method, and were converged in every semilocal one, while any hybrid's values are single points. An adsorption energy is from the clean slab and the free atom, and is negative where the atom binds. Against 26 measured adsorption energies of metal atoms, nearly all on metals, r²SCAN+rVV10's median error is 26% (0.53 eV; always guessing the measured median gives 15%), and it binds too strongly in 21. That misses our mark of 10%."], "members": [{"member": "Pd(100)", "note": "Its own record lists a doubt.", "PBEsol": -5.353, "r²SCAN+rVV10": -5.103, "RPBE": -4.025}, {"member": "Pd(111)", "note": "Its own record lists a doubt.", "PBEsol": -4.662, "r²SCAN+rVV10": -4.405, "RPBE": -3.455}], "agreement": {"margin": 0.02, "all methods": {"on_each_member's_sign": {"agree": 2, "disagree": 0}, "on_each_pair's_order": {"agree": 1, "disagree": 0}}, "r²SCAN+rVV10 against PBEsol": {"on_each_member's_sign": {"agree": 2, "disagree": 0}, "on_each_pair's_order": {"agree": 1, "disagree": 0}, "mean_difference": 0.253, "mean_absolute_difference_as_percent_of_the_mean_size": 5.1, "mean_absolute_difference_in_changes_between_members_as_percent_of_their_mean_size": 1.0}, "RPBE against PBEsol": {"on_each_member's_sign": {"agree": 2, "disagree": 0}, "on_each_pair's_order": {"agree": 1, "disagree": 0}, "mean_difference": 1.27, "mean_absolute_difference_as_percent_of_the_mean_size": 25.3, "mean_absolute_difference_in_changes_between_members_as_percent_of_their_mean_size": 17.5}}}]}